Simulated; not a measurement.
{"formula": "CaIrZn2", "space_group": "Cmcm", "property": "surface energy and work function", "of": {"face": "(0 1 0)", "termination": "Ca, with 2 Zn at 0.91 Å beneath it as cut"}, "method": {"name": "r²SCAN on a slab", "program": "dft", "known_error": "In our r²SCAN tests, work functions were 0.2 eV too low on average and up to 0.7 (37 faces of 16 crystals), and five elements' mean surface energies within 21% of measurement; compounds' are untested."}, "notes": ["The surface stress is rough: in our test on one face of a metal, it went from 0.8 to 1.9 N/m with the mesh and the thickness.", "The cut breaks 27.2 Ca–Zn (3.36 Å), 6.8 Ca–Ir (2.91 Å) and 6.8 Zn–Zn (3.29 Å) bonds per nm², for the two new faces together.", "The slab is bare and stoichiometric. A learned potential (PET-OMat) chose its cut and starting positions, from which r²SCAN relaxed it. A reconstruction may have been missed, and no other thickness was tried.", "The values leave out spin–orbit coupling."], "caution": "The crystal's structure or ground state is in some doubt; see the notes after the results.", "structure": {"cell": {"a": 4.176, "b": 10.26, "c": 7.055}, "sites": [["Ca", "4c", 0, 0.066, 0.25], ["Ir", "4c", 0, 0.7827, 0.25], ["Zn", "8f", 0, 0.345, 0.0602]], "relaxed_in": "r²SCAN", "starting_structure": "a calculated one from the Open Quantum Materials Database", "slab": {"atoms": 24, "thickness_A": 15.4, "surface_cell": {"a": 4.18, "b": 7.05, "gamma": 90.0}}}, "values": {"surface_energy_J_per_m2": 0.79, "work_function_eV": 2.58, "tensile_surface_stress_averaged_over_directions_N_per_m": 0.3, "outer_atoms_move_out_from_slab_middle_A": {"Ca": -0.13}}, "ground_state": {"method": "r²SCAN", "program": "dft", "energy_above_hull_meV_per_atom": 66, "magnetic_order": "none"}, "notes_on_the_results": {"notes": ["The remaining notes are on the crystal's structure and ground state.", "The crystal lies 66 meV per atom above another structure of this formula, one built by analogy with a form of CaIrGa₂, in space group Pnma."]}, "run_times": {"this_property": ["The learned potential PET-OMat, first guess at the structure, which DFT may not use (8 atoms): 7 s on 4 vCPUs (Intel Xeon).", "The learned potential PET-OMat, screening and relaxations of candidate slabs, 3 runs (at most 112 atoms): from 34 s (1 face) to 4.1 min (14 faces) on 16 vCPUs, summing to 5.5 min.", "r²SCAN relaxation in a fixed cell, 3 runs (cell with vacuum): from 15 s (16 atoms, 81 k-points, 6 steps) to 37 s (40 atoms, 24 k-points, 5 steps) on 16 vCPUs (AMD EPYC), summing to 76 s.", "r²SCAN single point, 6 runs: from 12 s (8 atoms, 1,352 k-points) to 45 s (8 atoms, 1,536 k-points) on 16 vCPUs, summing to 2.7 min.", "Together these used 2.5 vCPU-hours.", "These runs were for 3 cuts of its faces together."]}}